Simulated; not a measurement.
{"formula": "Sc2TiNi2", "space_group": "P4/mbm", "property": "electric field gradients and quadrupole couplings", "method": {"name": "r²SCAN", "program": "our DFT code", "known_error": "In our tests on 74 crystals, 83 quadrupole couplings of various elements lay typically 10% from the measured ones, and within 25% four times in five, though small ones can be far off."}, "notes": ["The gradients are for atoms at rest. Vzz is the tensor's principal value of largest size. A coupling is the size of eQVzz/h, for the isotope's tabulated quadrupole moment Q (Stone, IAEA, INDC(NDS)-0833, 2021).", "The gradient at Ni is less sure than the known error says. In our repeats of gradients over 0.3 × 10²¹ V/m² that passed our other checks, our DFT code's and VASP's sizes differed by over a quarter at 17 of 48 sites of Ni and 12 of 44 of Ir, against 4% of all others."], "caution": "Some of these results are doubtful; see the notes after them.", "values": {"sites": {"Sc": {"Vzz_1e21_V_per_m2": -2.59, "asymmetry": 0.8, "Vzz_axis": "along c", "isotope": "45Sc", "quadrupole_coupling_size_MHz": 13.8, "highest_NQR_line_MHz": 2.75}, "Ti": {"Vzz_1e21_V_per_m2": 3.2, "asymmetry": 0.0, "isotope": "49Ti", "quadrupole_coupling_size_MHz": 19.1, "highest_NQR_line_MHz": 4.1}, "Ni": {"Vzz_1e21_V_per_m2": 6.54, "asymmetry": 0.42, "isotope": "61Ni", "quadrupole_coupling_size_MHz": 25.6, "highest_NQR_line_MHz": 13.2}}}, "structure": {"cell": {"a": 6.257, "c": 4.259}, "sites": [["Sc", "4g", 0.1743, 0.6743, 0], ["Ti", "2b", 0, 0, 0.5], ["Ni", "4h", 0.3681, 0.8681, 0.5]], "relaxed_in": "r²SCAN", "starting_structure": "a calculated one from the Alexandria database"}, "ground_state": {"method": "r²SCAN", "program": "our DFT code", "energy_above_hull_meV_per_atom": 76, "magnetic_order": "none"}, "notes_on_the_results": {"notes": ["At Ti and Ni, a coarser mesh of k-points may change the gradient by up to a quarter, or by 0.04 × 10²¹ V/m² where it is small.", "Where the asymmetry is near 1, Vzz's sign and axis say little."]}, "run_times": {"this_property": ["Our DFT code, r²SCAN single point with electric field gradients (10 atoms, 2,420 k-points): 20 s on 16 vCPUs (AMD EPYC).", "Our DFT code, r²SCAN single point with electric field gradients (10 atoms, 1,152 k-points): 40 s on 4 vCPUs (AMD EPYC).", "Together these used 8.0 vCPU-minutes."]}}